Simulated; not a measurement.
{"formula": "Zr5O2N5", "space_group": "C2/m", "property": "orbital make-up of the electronic states", "method": {"name": "r²SCAN, with Löwdin's projections of the states", "program": "our DFT code", "known_error": "In our tests on 61 crystals, our DFT code and VASP agreed within 0.05 eV on a centre and 1 point on a share nine times in ten, but another choice of orbitals often changes a share by 10 to 60% of itself, and typically moves a centre by 0.1 eV, or by 0.3 for an early metal's d and 0.7 for a metal's p."}, "notes": ["Our DFT code projects the states on free atoms' orbitals, made orthogonal by Löwdin's method, and our own script averages over energy, so counts and shares are approximate.", "A shell's centre is the mean energy of the middle 80% of its filled states, over all its element's atoms, and its marks are the means around their 10% and 90% points. Its count includes its share of the bonds, so a formally empty shell has one too.", "What a shell has below the lowest energy that is counted, as in the 2s bands of N, O and F, is left out, so its count can be short.", "Energies are from the Fermi level, and states are counted down to −12 eV. A shell may have gaps between its marks, so its centre is a mean and needn't be a level. Weight in a distant band can pull a mark far out, and the centre too.", "Densities of states are of both spins, and are converged to about 5%, except beside narrow peaks and in dips. Those at the Fermi level are averaged over about 0.1 eV, so beside a steep edge they take in its tail.", "The rest of the states lies in shells that aren't named, such as most elements' outer s, or in no orbital, as between the atoms. Most metals' empty p shells aren't projected on, so their neighbours' counts and shares take in part of that weight."], "caution": "The crystal's structure or ground state is in some doubt; see the notes after the results.", "structure": {"cell": {"a": 10.513, "b": 3.095, "c": 9.174, "beta": 105.72}, "sites": [["Zr", "2a", 0, 0, 0], ["Zr", "4i", 0.1126, 0, 0.4232], ["Zr", "4i", 0.2979, 0, 0.1912], ["O", "4i", 0.0456, 0, 0.7878], ["N", "2d", 0, 0.5, 0.5], ["N", "4i", 0.2631, 0, 0.6466], ["N", "4i", 0.3434, 0, 0.9463]], "relaxed_in": "r²SCAN", "starting_structure": "a calculated one from the Materials Project"}, "values": {"filled_shells": {"Zr 4d": {"electrons_per_atom": 2.0, "centre_eV": -4.71, "lower_mark_eV": -6.8, "upper_mark_eV": -2.0}, "O 2p": {"electrons_per_atom": 4.9, "centre_eV": -5.96, "lower_mark_eV": -7.1, "upper_mark_eV": -3.7}, "N 2p": {"electrons_per_atom": 4.1, "centre_eV": -4.03, "lower_mark_eV": -5.9, "upper_mark_eV": -2.4}}, "states_at_the_fermi_level_per_eV_per_atom": 0.085, "mean_states_per_eV_per_atom_in_ranges_from_the_fermi_level": {"−1.5 to 0 eV": 0.055, "−0.3 to 0 eV": 0.084, "0 to 0.3 eV": 0.11, "0 to 1.5 eV": 0.23}, "shares_at_the_fermi_level_percent": {"Zr 4d": 74, "N 2p": 21, "O 2p": 2, "the rest": 3}, "states_at_the_fermi_level_per_eV_per_atom_of_its_element": {"Zr 4d": 0.15, "O 2p": 0.011, "N 2p": 0.042}}, "ground_state": {"method": "r²SCAN", "program": "our DFT code", "energy_above_hull_meV_per_atom": 58, "magnetic_order": "none"}, "notes_on_the_results": {"notes": ["Within 1.5 eV of the Fermi level the density of states, per eV and atom and averaged over about 0.1 eV, is highest (0.32) at +0.85 eV. Within 1.5 eV of the Fermi level it is lowest (0.018) at −1.45 eV.", "The remaining notes are on the crystal's structure and ground state.", "The crystal's relaxation began in space group Cm with 12 atoms in the primitive cell, and ended within 0.03 Å of the higher symmetry of space group C2/m.", "Learned potentials relaxed some other structures of this formula and put them higher, and DFT didn't calculate them, so one may still be lower."]}, "run_times": {"this_property": ["Our DFT code, r²SCAN single point with density of states (12 atoms, 576 k-points, 3,872-point k-mesh for the density of states): 39 s on 16 vCPUs (AMD EPYC)."]}}